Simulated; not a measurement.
{"formula": "CoNiSi", "space_group": "Pnma", "property": "orbital make-up of the electronic states", "method": {"name": "r²SCAN, with Löwdin's projections of the states", "program": "our DFT code", "known_error": "In our tests on 61 crystals, our DFT code and VASP agreed within 0.05 eV on a centre and 1 point on a share nine times in ten, but another choice of orbitals often changes a share by 10 to 60% of itself, and typically moves a centre by 0.1 eV, or by 0.3 for an early metal's d and 0.7 for a metal's p."}, "notes": ["Our DFT code projects the states on free atoms' orbitals, made orthogonal by Löwdin's method, and our own script averages over energy, so counts and shares are approximate.", "A shell's centre is the mean energy of the middle 80% of its filled states, over all its element's atoms, and its marks are the means around their 10% and 90% points. Its count includes its share of the bonds, so a formally empty shell has one too.", "Energies are from the Fermi level, and states are counted down to −12 eV, or −17 for Si 3p. A shell may have gaps between its marks, so its centre is a mean and needn't be a level. Weight in a distant band can pull a mark far out, and the centre too.", "Densities of states are of both spins, and are converged to about 5%, except beside narrow peaks and in dips. Those at the Fermi level are averaged over about 0.1 eV, so beside a steep edge they take in its tail.", "The rest of the states lies in shells that aren't named, such as most elements' outer s, or in no orbital, as between the atoms. Most metals' empty p shells aren't projected on, so their neighbours' counts and shares take in part of that weight.", "The remaining notes are on the crystal's structure and ground state.", "r²SCAN puts the magnetic metals Cr, Fe and Co too low in energy beside many of their compounds, so one that has been made can seem unstable, most of all where that element is among its competing phases.", "r²SCAN can give a metal moments that are too large, or that the real one lacks, and can choose the wrong order."], "caution": "The crystal's structure or ground state is in some doubt; see the notes after the results.", "structure": {"cell": {"a": 4.907, "b": 3.7, "c": 7.031}, "sites": [["Co", "4c", 0.0405, 0.25, 0.2119], ["Ni", "4c", 0.1728, 0.25, 0.5611], ["Si", "4c", 0.2077, 0.25, 0.8875]], "relaxed_in": "r²SCAN", "starting_structure": "a calculated one from the Materials Project"}, "values": {"filled_shells": {"Co 3d": {"electrons_per_atom": 7.9, "centre_eV": -2.38, "lower_mark_eV": -4.8, "upper_mark_eV": -0.8}, "Ni 3d": {"electrons_per_atom": 8.9, "centre_eV": -2.7, "lower_mark_eV": -4.8, "upper_mark_eV": -1.2}, "Si 3p": {"electrons_per_atom": 3.1, "centre_eV": -5.07, "lower_mark_eV": -8.2, "upper_mark_eV": -1.9}}, "states_at_the_fermi_level_per_eV_per_atom": 0.53, "mean_states_per_eV_per_atom_in_ranges_from_the_fermi_level": {"−1.5 to 0 eV": 0.96, "−0.3 to 0 eV": 0.46, "0 to 0.3 eV": 0.46, "0 to 1.5 eV": 0.45}, "shares_at_the_fermi_level_percent": {"Co 3d": 56, "Ni 3d": 25, "Si 3p": 11, "the rest": 8}, "states_at_the_fermi_level_per_eV_per_atom_of_its_element": {"Co 3d": 0.89, "Ni 3d": 0.41, "Si 3p": 0.17}}, "ground_state": {"method": "r²SCAN", "program": "our DFT code", "energy_above_hull_meV_per_atom": 6, "magnetic_order": "antiferromagnetic", "kind_of_order_is_decided_in_this_method": false}, "notes_on_the_results": {"notes": ["Within 1.5 eV of the Fermi level the density of states, per eV and atom and averaged over about 0.1 eV, is highest (1.79) at −1.35 eV. Within 1.5 eV of the Fermi level it is lowest (0.30) at +1.20 eV.", "The remaining notes are on the crystal's structure and ground state.", "The magnetic order is undecided, since the lowest states are too close to rank with confidence."]}, "run_times": {"this_property": ["Our DFT code, r²SCAN single point with density of states (24 atoms, 210 k-points, 1,400-point k-mesh for the density of states, spin-polarised): 6.4 min on 16 vCPUs (AMD EPYC)."]}}